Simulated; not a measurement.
{"material": "amorphous Nb₂O₅", "defect": "interstitial Cu", "method": "These results are calculated by density functional theory, in the hybrid HSE06 unless a key names another functional. The film is modelled by 6 periodic cells, with no surface, which were chosen from 8 for a low energy and a wide gap. First the learned potential PET-MAD-S 1.6 quenched them from the melt at about 60 K/ps, with springs to keep hot anions from pairing. r²SCAN then aged each by keeping whichever of over 100 local disturbances lowered it, and r²SCAN+rVV10 relaxed it to zero stress. Plain r²SCAN then relaxed its atoms once more. Each site is a random hollow of a cell. The film only relaxes about the defect, and isn't melted or annealed with it, so an impurity that was there during growth may be bonded otherwise. The search can move the defect by a bond or more, and to another place at each charge. Our plane-wave PAW DFT code relaxed each charge at fixed volume and spin, first in r²SCAN (500 eV) from distorted starts and from the neighbouring charges' structures, and then in HSE06 (450 eV) from the best of those, at Γ. Spin–orbit coupling and zero-point motion are left out. Charged cells have Kumagai and Oba's correction, and vertical levels that of Gake et al., both in our own code, with the film's dielectric constants from perturbation theory in r²SCAN, at Γ in one to three of its cells.", "known_error": "In our tests, mostly on vacancies, H and main-group guests in oxides and nitrides, a site's thermodynamic level in HSE06 moved by 0.05 eV in VASP at the same structures (root mean square), by 0.2 in a cell four times as large, and by 0.2 with 60% more starts, which moved a mean of six sites by 0.1. Most hardly moved, and a few by 1 eV or more. Those starts moved HSE06's vertical levels by 0.4 eV, and formation energies in both HSE06 and r²SCAN by 0.2, apart from two sites in Si₃N₄. Where we compared them, HSE06's gaps of such cells lay from about 1.5 eV under measured ones (SiO₂ and AlN) to about 1 over (Nb₂O₅), so whether a level near an edge is in a real film's gap isn't settled.", "check_against_measurements": "In HSE06, eleven vertical levels in amorphous oxides were 0.9 eV from measured absorption, photoemission and detrapping energies (root mean square), which misses our bar of 0.6, though an absorption also has the attraction that these leave out. The error in a change was 1.2 eV, against 2.1 for predicting none. HSE06's thermodynamic levels in two silicate glasses failed against redox potentials in melts: under 80% of pairs were in order, and changes were worse than predicting none. A melt compensates each charge and these cells don't, and the errors follow the defect's charge, by about 1 eV for each unit.", "warnings": ["Some of these results are doubtful; see the notes after them."], "definitions": "A level is the Fermi level at which two relaxed charges are equal in energy, whatever barrier lies between them. A vertical level keeps the atoms of its first charge, and has no attraction between electron and hole. Each method's edges are its own highest filled and lowest empty levels of the same cell with nothing added. They can be tail states, and they and the film's own traps can lie on the miscoordinated atoms that a fast quench leaves. U is the level at which a charge gains an electron less that at which it loses one. It is given only at sites where every carrier is on or beside the defect, and the spin on the Cu changes in both steps with no bond between anions made or broken, so its mean needn't be the difference of the mean levels. A carrier counts as spread if under about half of it lies in a sphere of 15 atoms' volume. So small a cell can't hold a shallow, hydrogen-like state. A state with no unpaired electron is spin-restricted. Each method has its own state of each charge, which is the lowest that it found, except that one with a spread carrier has to be 0.7 eV lower to count, and one with a carrier trapped elsewhere 0.5 eV. Charges that weren't tried can be lower, as the film itself can trap further carriers. A bond is any contact within 0.45 Å of the covalent radii's sum that no third atom bridges at over 80°. Formation energies have the Fermi level at the method's own valence edge, and exchange atoms with fcc Cu. They leave out what the glass itself gained, where undoing the defect shows a gain. If the Cu held all the change, its formal valence would be the charge. An atom's spin or share is that in its Voronoi cell.", "charges_tried": ["+3", "+2", "+1", "0", "−1"], "site": "4 of 6", "place_angstrom": [8.81, 10.32, 4.85], "the_host_cells_atoms_by_number_of_bonds_in_r2scan": {"Nb": {"5": 10, "6": 20}, "O": {"2": 56, "3": 18, "4": 1}}, "structure_before_relaxing_made_from_the_r2scan_host": {"lattice_angstrom": [[11.146, -0.055, -0.08], [-0.055, 11.798, -0.099], [-0.082, -0.099, 11.873]], "positions_angstrom": {"Nb1": [10.47, 2.58, 9.52], "Nb2": [3.68, 3.13, -0.03], "Nb3": [6.65, 0.6, 6.44], "Nb4": [0.26, 9.41, 7.47], "Nb5": [9.34, 5.57, 2.59], "Nb6": [10.39, 7.79, 9.98], "Nb7": [5.37, 7.51, 9.48], "Nb8": [9.34, 8.76, 0.7], "Nb9": [3.93, 10.33, 2.14], "Nb10": [6.55, 10.57, 11.23], "Nb11": [3.1, 10.38, 9.17], "Nb12": [10.72, 11.57, 2.55], "Nb13": [5.12, 1.11, 9.78], "Nb14": [1.64, 2.27, 4.47], "Nb15": [2.14, 8.48, 4.59], "Nb16": [8.11, 5.39, 8.42], "Nb17": [1.86, 1.75, 8.07], "Nb18": [5.87, 4.78, 1.79], "Nb19": [5.63, 8.73, 5.91], "Nb20": [1.47, 5.82, 3.43], "Nb21": [4.78, 4.15, 8.22], "Nb22": [3.64, 6.84, 0.79], "Nb23": [1.7, 0.52, 11.79], "Nb24": [6.46, 5.13, 5.18], "Nb25": [0.69, 5.01, 11.75], "Nb26": [6.64, 7.96, 3.22], "Nb27": [9.17, 11.28, 8.78], "Nb28": [8.69, 2.43, 3.81], "Nb29": [9.97, 0.53, 5.99], "Nb30": [5.19, 1.92, 3.35], "O31": [2.79, 11.34, 1.15], "O32": [0.78, 3.27, 8.57], "O33": [10.88, 1.05, 7.68], "O34": [3.73, 1.15, 11.25], "O35": [7.71, 8.61, 1.93], "O36": [5.5, 10.5, 0.78], "O37": [5.22, 9.15, 3.36], "O38": [7.05, 2.05, 2.93], "O39": [9.3, 6.78, 8.54], "O40": [10.98, 8.51, 11.62], "O41": [3.54, 8.6, 1.35], "O42": [7.61, 10.67, 9.28], "O43": [3.34, 0.56, 8.66], "O44": [4.88, 2.85, 1.57], "O45": [8.71, 8.02, 10.79], "O46": [10.67, 11.26, 4.52], "O47": [3.74, 8.68, 8.97], "O48": [4.46, 7.05, 11.06], "O49": [5.46, 6.65, 2.04], "O50": [0.68, 8.82, 5.71], "O51": [0.25, 0.19, 0.81], "O52": [9.5, 3.63, 2.65], "O53": [5.95, 8.1, 7.56], "O54": [1.2, 4.05, 4.24], "O55": [2.27, 4.12, 11.06], "O56": [5.87, 1.33, 8.02], "O57": [7.53, 4.72, 1.22], "O58": [9.52, 0.96, 10.0], "O59": [4.6, 4.92, 0.31], "O60": [10.79, 3.33, 11.17], "O61": [5.64, 4.2, 3.63], "O62": [5.65, 6.83, 4.95], "O63": [2.4, 6.55, 4.9], "O64": [10.42, 2.09, 4.99], "O65": [6.57, 4.01, 8.55], "O66": [7.74, 6.12, 3.52], "O67": [3.76, 8.74, 5.72], "O68": [7.66, 5.62, 6.64], "O69": [9.22, 3.83, 8.86], "O70": [1.75, 1.43, 6.16], "O71": [8.4, 0.6, 7.42], "O72": [2.17, 2.29, 0.83], "O73": [9.35, 0.8, 2.59], "O74": [4.86, 10.95, 9.82], "O75": [3.19, 3.01, 7.8], "O76": [5.92, 10.69, 6.22], "O77": [4.64, 3.03, 10.05], "O78": [1.69, 10.52, 7.75], "O79": [6.51, 0.75, 10.94], "O80": [1.98, 6.66, 0.03], "O81": [2.07, 10.57, 10.63], "O82": [9.48, 6.91, 1.29], "O83": [2.92, 5.59, 2.27], "O84": [1.12, 1.07, 3.18], "O85": [2.67, 10.02, 3.59], "O86": [4.35, 5.82, 8.65], "O87": [4.84, 0.18, 3.02], "O88": [6.87, 6.36, 9.53], "O89": [1.31, 7.75, 3.05], "O90": [8.31, 10.37, 0.1], "O91": [0.3, 5.17, 1.65], "O92": [8.21, 0.77, 5.09], "O93": [1.15, 1.26, 10.05], "O94": [5.22, 4.37, 6.32], "O95": [7.29, 8.69, 4.86], "O96": [10.28, 9.82, 2.03], "O97": [6.2, 8.87, 10.42], "O98": [3.42, 2.43, 4.03], "O99": [10.58, 6.01, 3.82], "O100": [10.81, 5.98, 10.52], "O101": [10.35, 9.77, 9.21], "O102": [9.87, 10.46, 6.92], "O103": [5.71, 1.64, 5.25], "O104": [7.9, 3.68, 4.92], "O105": [0.57, 7.92, 8.5], "Cu106": [8.81, 10.32, 4.85]}}, "gap_in_hse06_ev": 4.3, "gap_in_r2scan_ev": 3.21, "levels": [{"charges": "+3/+2", "above_valence_edge_in_hse06_ev": 1.18, "below_conduction_edge_in_hse06_ev": 3.12, "above_valence_edge_in_r2scan_ev": 1.0}, {"charges": "+2/+1", "above_valence_edge_in_hse06_ev": 2.66, "below_conduction_edge_in_hse06_ev": 1.64, "above_valence_edge_in_r2scan_ev": 1.93}, {"charges": "+1/0", "above_valence_edge_in_hse06_ev": 3.93, "below_conduction_edge_in_hse06_ev": 0.37, "above_valence_edge_in_r2scan_ev": 3.12, "notes_on_hse06": ["Here the spin changes on the atoms beside the Cu, and hardly on the Cu itself."]}, {"charges": "0/−1", "above_valence_edge_in_hse06_ev": 3.98, "below_conduction_edge_in_hse06_ev": 0.33, "above_valence_edge_in_r2scan_ev": 3.18, "notes_on_hse06": ["Here a carrier lies mainly on the film's atoms beyond the defect's first neighbours at charge −1, in a trap that the film has anyway or that the defect made."]}], "vertical_levels": [{"from_charge": "+3", "to_charge": "+2", "above_valence_edge_in_hse06_ev": 2.36, "below_conduction_edge_in_hse06_ev": 1.94}, {"from_charge": "+2", "to_charge": "+3", "above_valence_edge_in_hse06_ev": -0.16, "below_conduction_edge_in_hse06_ev": 4.46, "notes_on_hse06": ["Here it lies within the valence band."]}, {"from_charge": "+2", "to_charge": "+1", "above_valence_edge_in_hse06_ev": 4.26, "below_conduction_edge_in_hse06_ev": 0.04}, {"from_charge": "+1", "to_charge": "+2", "above_valence_edge_in_hse06_ev": 0.99, "below_conduction_edge_in_hse06_ev": 3.31}, {"from_charge": "0", "to_charge": "+1", "above_valence_edge_in_hse06_ev": 2.87, "below_conduction_edge_in_hse06_ev": 1.43}], "u_by_charge_in_hse06_ev": {"+2": 1.48}, "states_in_hse06": [{"charge": "+3", "unpaired_electrons": 0, "carriers": "on or beside the defect", "lowest_of_the_charges_tried_at_fermi_levels": "below 1.18 eV", "formation_energy_in_r2scan_ev": -4.81, "correction_included_in_hse06_ev": 0.59, "bonds_of_the_added_Cu": "O at 1.83, O at 1.84, O at 1.84, O at 1.85 Å", "other_minima": [{"uncorrected_energy_over_this_in_hse06_ev": 0.13, "unpaired_electrons": 2}], "unpaired_electrons_tried_in_either_method": [0, 2], "starts": {"HSE06": 2, "r²SCAN": 20}, "largest_force_ev_per_angstrom": 0.034, "relaxed_positions_of_atoms_that_moved_over_0.15_angstrom": {"Nb1": [10.26, 2.73, 9.62], "Nb3": [6.53, 0.47, 6.4], "Nb4": [0.15, 9.42, 7.34], "Nb7": [5.24, 7.6, 9.53], "Nb12": [10.62, 11.67, 2.35], "Nb16": [7.97, 5.48, 8.42], "Nb18": [5.97, 4.66, 1.95], "Nb21": [4.62, 4.24, 8.23], "Nb22": [3.76, 6.8, 0.9], "Nb24": [6.18, 4.91, 5.56], "Nb25": [0.79, 5.2, 11.72], "Nb26": [6.81, 7.75, 3.32], "Nb28": [8.57, 2.47, 3.99], "Nb29": [9.75, 0.18, 5.7], "O32": [0.13, 2.78, 8.18], "O33": [10.73, -0.36, 7.27], "O34": [3.78, 1.29, 11.15], "O37": [5.52, 8.99, 3.81], "O38": [7.0, 2.2, 2.98], "O39": [9.13, 6.99, 8.19], "O41": [3.81, 8.53, 1.52], "O46": [10.37, 10.97, 4.27], "O47": [3.71, 8.69, 9.13], "O49": [5.63, 6.57, 2.19], "O50": [0.78, 8.93, 5.61], "O51": [0.26, 0.38, 0.73], "O52": [9.51, 3.65, 2.95], "O55": [2.39, 4.23, 11.14], "O57": [7.62, 4.65, 1.38], "O58": [9.47, 1.03, 9.82], "O59": [4.76, 4.92, 0.43], "O60": [10.94, 3.49, 11.11], "O61": [5.64, 4.22, 3.82], "O62": [5.67, 6.63, 5.11], "O64": [10.23, 1.86, 5.14], "O65": [6.51, 4.31, 7.66], "O66": [8.02, 6.17, 3.57], "O67": [3.74, 8.58, 5.8], "O68": [7.77, 5.99, 6.52], "O69": [8.95, 3.99, 9.13], "O70": [1.72, 1.55, 6.28], "O71": [8.33, 0.2, 7.25], "O75": [2.86, 3.32, 8.15], "O76": [5.79, 10.59, 6.25], "O77": [4.85, 3.14, 9.93], "O78": [1.81, 10.36, 7.74], "O80": [2.08, 6.78, 0.13], "O81": [2.09, 10.77, 10.57], "O84": [0.99, 0.96, 3.32], "O85": [2.88, 9.97, 3.61], "O88": [6.78, 6.2, 9.55], "O92": [7.97, 0.63, 4.97], "O93": [1.16, 1.41, 10.04], "O94": [4.55, 4.32, 6.29], "O95": [7.5, 8.38, 5.21], "O96": [10.24, 9.9, 1.83], "O98": [3.37, 2.3, 3.97], "O99": [10.73, 6.03, 3.82], "O100": [10.94, 6.09, 10.39], "O102": [9.41, 9.25, 6.78], "O103": [5.56, 1.57, 5.27], "O104": [7.75, 3.59, 5.19], "O105": [0.45, 7.97, 8.37], "Cu106": [8.5, 7.68, 6.59]}}, {"charge": "+2", "unpaired_electrons": 1, "carriers": "on or beside the defect", "lowest_of_the_charges_tried_at_fermi_levels": "above 1.18 eV and below 2.66 eV", "formation_energy_in_r2scan_ev": -3.82, "correction_included_in_hse06_ev": 0.39, "bonds_of_the_added_Cu": "O at 1.96, O at 1.97, O at 1.99, O at 2.02 Å", "atoms_with_most_spin": [{"atom": "Cu106", "spin": 0.73}], "unpaired_electrons_tried_in_either_method": [1], "starts": {"HSE06": 2, "r²SCAN": 18}, "largest_force_ev_per_angstrom": 0.031, "relaxed_positions_of_atoms_that_moved_over_0.15_angstrom": {"Nb1": [10.2, 2.71, 9.59], "Nb3": [6.56, 0.46, 6.38], "Nb7": [5.25, 7.56, 9.57], "Nb12": [10.64, 11.65, 2.39], "Nb16": [7.99, 5.53, 8.37], "Nb18": [5.95, 4.7, 1.96], "Nb21": [4.61, 4.24, 8.2], "Nb22": [3.7, 6.78, 0.92], "Nb24": [6.2, 4.94, 5.59], "Nb25": [0.76, 5.14, 11.72], "Nb26": [6.75, 7.85, 3.31], "Nb28": [8.58, 2.46, 4.01], "Nb29": [9.8, 0.18, 5.76], "O32": [0.17, 2.77, 8.23], "O33": [10.84, -0.2, 7.33], "O34": [3.81, 1.27, 11.18], "O37": [5.37, 9.04, 3.61], "O39": [9.14, 6.99, 8.3], "O41": [3.71, 8.53, 1.47], "O46": [10.42, 10.98, 4.31], "O47": [3.71, 8.67, 9.12], "O49": [5.57, 6.6, 2.16], "O50": [0.72, 8.96, 5.65], "O51": [0.31, 0.34, 0.77], "O52": [9.48, 3.65, 2.94], "O57": [7.59, 4.65, 1.36], "O58": [9.46, 1.0, 9.76], "O59": [4.7, 4.91, 0.46], "O60": [10.88, 3.44, 11.1], "O61": [5.67, 4.23, 3.83], "O62": [5.65, 6.66, 5.11], "O64": [10.24, 1.87, 5.16], "O65": [6.48, 4.3, 7.65], "O66": [7.92, 6.17, 3.51], "O67": [3.71, 8.59, 5.75], "O68": [7.76, 5.99, 6.5], "O69": [8.92, 3.98, 9.06], "O70": [1.75, 1.54, 6.27], "O71": [8.35, 0.23, 7.26], "O75": [2.87, 3.25, 8.15], "O76": [5.79, 10.59, 6.2], "O77": [4.85, 3.12, 9.92], "O78": [1.84, 10.41, 7.77], "O81": [2.14, 10.7, 10.62], "O84": [1.01, 0.97, 3.34], "O88": [6.75, 6.22, 9.5], "O92": [8.0, 0.61, 4.98], "O94": [4.53, 4.36, 6.27], "O95": [7.39, 8.47, 5.09], "O96": [10.25, 9.89, 1.84], "O100": [10.93, 6.06, 10.38], "O102": [9.43, 9.53, 6.9], "O104": [7.75, 3.58, 5.2], "O105": [0.45, 8.0, 8.37], "Cu106": [8.51, 7.83, 6.58]}}, {"charge": "+1", "unpaired_electrons": 0, "carriers": "on or beside the defect", "lowest_of_the_charges_tried_at_fermi_levels": "above 2.66 eV and below 3.93 eV", "formation_energy_in_r2scan_ev": -1.89, "correction_included_in_hse06_ev": 0.2, "bonds_of_the_added_Cu": "O at 1.86, O at 1.92 Å", "unpaired_electrons_tried_in_either_method": [0, 2], "starts": {"HSE06": 3, "r²SCAN": 21}, "largest_force_ev_per_angstrom": 0.013, "relaxed_positions_of_atoms_that_moved_over_0.15_angstrom": {"Nb1": [10.44, 2.65, 9.67], "Nb12": [10.66, 11.62, 2.41], "O32": [0.62, 3.22, 8.55], "O33": [11.01, 0.83, 7.5], "O46": [10.33, 11.08, 4.44], "O69": [9.15, 3.83, 9.02], "O70": [1.85, 1.6, 6.14], "O75": [3.11, 3.08, 7.92], "O84": [1.06, 0.89, 3.32], "Cu106": [8.92, 9.79, 4.62]}}, {"charge": "0", "unpaired_electrons": 1, "carriers": "on or beside the defect", "lowest_of_the_charges_tried_at_fermi_levels": "above 3.93 eV and below 3.98 eV", "formation_energy_in_r2scan_ev": 1.23, "bonds_of_the_added_Cu": "O at 1.86, O at 1.92, O at 2.43 Å", "atoms_with_most_spin": [{"atom": "Nb29", "spin": 0.67, "from_the_added_atom_angstrom": 2.9, "bonds": "O at 1.95, O at 1.97, O at 2.03, O at 2.06, O at 2.14, O at 2.22 Å"}], "other_minima": [{"uncorrected_energy_over_this_in_hse06_ev": -0.05, "unpaired_electrons": 1, "carriers": "some trapped elsewhere in the film"}], "unpaired_electrons_tried_in_either_method": [1], "starts": {"HSE06": 4, "r²SCAN": 16}, "largest_force_ev_per_angstrom": 0.036, "relaxed_positions_of_atoms_that_moved_over_0.15_angstrom": {"Nb1": [10.38, 2.65, 9.71], "Nb4": [0.24, 9.77, 7.48], "Nb12": [10.62, 11.61, 2.4], "Nb29": [9.98, 0.34, 5.96], "O32": [0.32, 2.94, 8.29], "O33": [11.21, 0.14, 7.56], "O45": [8.76, 8.1, 10.64], "O46": [10.3, 11.02, 4.31], "O47": [3.74, 8.64, 9.13], "O48": [4.59, 7.01, 11.16], "O50": [0.68, 9.1, 5.72], "O60": [10.83, 3.42, 11.29], "O63": [2.26, 6.61, 5.03], "O64": [10.37, 1.96, 4.91], "O69": [9.08, 3.87, 9.14], "O70": [1.75, 1.58, 6.15], "O71": [8.52, 0.68, 7.37], "O73": [9.31, 0.91, 2.47], "O75": [3.01, 3.12, 7.99], "O76": [6.06, 10.65, 6.16], "O78": [2.02, 10.37, 7.65], "O83": [2.9, 5.75, 2.4], "O84": [1.03, 0.92, 3.28], "O93": [1.16, 1.4, 10.09], "O96": [10.22, 9.87, 1.82], "O100": [11.0, 6.03, 10.42], "O101": [10.38, 9.92, 9.26], "O102": [9.55, 10.22, 6.89], "O105": [0.47, 8.14, 8.36], "Cu106": [8.91, 9.74, 4.6]}}, {"charge": "−1", "unpaired_electrons": 2, "carriers": "some trapped elsewhere in the film", "lowest_of_the_charges_tried_at_fermi_levels": "above 3.98 eV", "formation_energy_in_r2scan_ev": 4.41, "correction_included_in_hse06_ev": -0.13, "bonds_of_the_added_Cu": "O at 1.86, O at 1.91, O at 2.41 Å", "atoms_with_most_spin": [{"atom": "Nb29", "spin": 0.64, "from_the_added_atom_angstrom": 2.9, "bonds": "O at 1.93, O at 1.97, O at 2.04, O at 2.06, O at 2.12, O at 2.25 Å"}, {"atom": "Nb30", "spin": 0.49, "from_the_added_atom_angstrom": 5.7, "bonds": "O at 1.81, O at 1.95, O at 2.00, O at 2.02, O at 2.08, O at 2.35 Å"}, {"atom": "Nb14", "spin": 0.18, "from_the_added_atom_angstrom": 5.6, "bonds": "O at 1.83, O at 1.86, O at 1.87, O at 1.91, O at 2.28 Å"}, {"atom": "Nb3", "spin": 0.11, "from_the_added_atom_angstrom": 3.9, "bonds": "O at 1.81, O at 1.84, O at 1.96, O at 1.99, O at 2.08 Å"}], "other_minima": [{"uncorrected_energy_over_this_in_hse06_ev": 0.14, "unpaired_electrons": 2}, {"uncorrected_energy_over_this_in_hse06_ev": 0.38, "unpaired_electrons": 0}], "unpaired_electrons_tried_in_either_method": [0, 2], "starts": {"HSE06": 5, "r²SCAN": 19}, "largest_force_ev_per_angstrom": 0.037, "relaxed_positions_of_atoms_that_moved_over_0.15_angstrom": {"Nb1": [10.4, 2.65, 9.71], "Nb4": [0.23, 9.8, 7.47], "Nb6": [10.45, 7.81, 9.83], "Nb8": [9.34, 8.68, 0.56], "Nb12": [10.62, 11.58, 2.41], "Nb29": [10.0, 0.38, 5.95], "O32": [0.35, 2.95, 8.29], "O33": [11.18, 0.15, 7.59], "O45": [8.77, 8.09, 10.64], "O46": [10.28, 11.01, 4.3], "O48": [4.58, 7.03, 11.15], "O50": [0.69, 9.11, 5.71], "O60": [10.82, 3.45, 11.29], "O63": [2.25, 6.62, 5.04], "O64": [10.45, 1.94, 4.9], "O69": [9.11, 3.87, 9.12], "O71": [8.53, 0.7, 7.36], "O73": [9.31, 0.89, 2.46], "O75": [3.03, 3.13, 7.99], "O76": [6.05, 10.64, 6.14], "O78": [2.01, 10.4, 7.64], "O83": [2.91, 5.75, 2.41], "O84": [1.03, 0.86, 3.26], "O93": [1.15, 1.41, 10.1], "O95": [7.44, 8.61, 4.83], "O96": [10.24, 9.83, 1.82], "O98": [3.26, 2.34, 3.97], "O100": [11.04, 6.04, 10.39], "O101": [10.38, 9.93, 9.25], "O102": [9.54, 10.22, 6.88], "O105": [0.47, 8.17, 8.35], "Cu106": [8.91, 9.73, 4.61]}}], "notes_on_the_results": {"warnings": ["A later check found that this learned potential's quench tends to leave Nb₂O₅ too open. We haven't tested how that affects the defects."]}}